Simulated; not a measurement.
{"formula": "Ba2AgF8", "space_group": "Immm", "property": "magnetic ground state among collinear orders", "method": {"name": "r²SCAN", "program": "dft", "known_error": "On insulators without a U in our tests, it told rightly whether a magnet has a net moment or is an antiferromagnet in 124 of 135, missed measured ordered moments by 0.4 μB on average, and gave an order to 9 of 22 that really have none. Its competing phases and elements may have used one too. Put on one zero, their energies agreed within 0.13 meV per atom in nine of ten, but about one magnetic run in fifty ended in another state."}, "notes": ["The moments are spins alone, and a site's is that within a sphere whose radius is about 0.4 of its atom's shortest bond.", "A label such as F1 counts that element's sites, in the structure's order.", "Where the moments lie on non-metals, the gap in r²SCAN can be far narrower than a hybrid functional's."], "caution": "Some of these results are doubtful; see the notes after them.", "structure": {"cell": {"a": 4.692, "b": 5.313, "c": 13.539}, "sites": [["Ag", "2a", 0, 0, 0], ["Ba", "4i", 0, 0, 0.3189], ["F", "4h", 0, 0.1891, 0.5], ["F", "4j", 0.5, 0, 0.2204], ["F", "8l", 0, 0.2412, 0.1072]], "relaxed_in": "r²SCAN", "starting_structure": "a calculated one from the Alexandria database"}, "values": {"magnetic_order": "antiferromagnetic", "kind_of_order_is_decided_in_this_method": true, "net_moment_μB_per_formula_unit": 0.0, "site_moments_μB": {"F1": [0.47, -0.47]}, "list_of_orders": [{"order": "the ground state's order (spins opposed in none of the F1–F1 pairs at 3.30 Å, all at 4.69 Å and half at 7.19 Å)", "energy_meV_per_magnetic_atom": -0.8}, {"order": "spins opposed in all of the F1–F1 pairs at 3.30 Å, all at 4.69 Å and half at 7.19 Å", "energy_meV_per_magnetic_atom": -0.1}, {"order": "spins opposed in none of the F1–F1 pairs at 3.30 Å, none at 4.69 Å and all at 7.19 Å", "energy_meV_per_magnetic_atom": 0.0}, {"order": "parallel spins", "energy_meV_per_magnetic_atom": 0}]}, "ground_state": {"method": "r²SCAN", "program": "dft", "energy_above_hull_meV_per_atom": 40}, "notes_on_the_results": {"notes": ["By their coarse meshes of k-points, the list's energies can be several meV off.", "Started from a learned potential's guess instead, DFT relaxes the crystal into another form, with space group C2/m and 15.28 Å³ per atom, which is 29 meV per atom lower, and which the energy above the hull doesn't count. That form is antiferromagnetic, with moments of up to 0.38 μB within atomic spheres.", "Spins are parallel out to 3.30 Å, and opposed in all of the F1–F1 pairs at 4.69 Å and in all at 5.10 Å. The spins form alternating (101) layers, 4.4 Å apart.", "This is the lowest state found from 11 collinear starts. The list's distances and energies, per magnetic atom, are from rougher runs with fewer k-points, on the structure relaxed from parallel spins. With the full k-points, and relaxed only where that promised a gain, this state lies 0.8 meV per magnetic atom below parallel spins. Relaxing this order promised next to no gain, so its structure is the one to which the parallel start relaxed. The list leaves out further states, from +0.2 up. The atoms that count as magnetic here are 1/4 of the F."]}}